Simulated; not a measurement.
{"formula": "Sr2TiO3F2", "space_group": "P4/nmm", "property": "point defect", "of": {"defect": "O vacancy", "site": ["O", "4f", 0.75, 0.25, 0.2948]}, "method": {"name": "DD-RSH-CAM supercell at one k-point, with the atoms held where r²SCAN left them after a search in PBEsol, and corrected for its size", "program": "Our DFT code for the hybrid's energies, with VASP 6.6.1 for the search and the defect's orbitals, our DFT code for the band gap and the permittivities, and pydefect 0.10.1 for the correction", "known_error": "Seven anion vacancies' levels were 0.2 eV from measured ones on average. Those checks against measurement, and any on this hybrid's levels in the notes, took its energies from VASP, and weren't repeated with our DFT code's, which are used here."}, "notes": ["The remaining notes are on the crystal's structure and ground state.", "The gap in r²SCAN is typically 20 to 30% too narrow, by our tests."], "caution": "Some of these results are doubtful; see the notes after them.", "structure": {"origin_choice": 2, "cell": {"a": 3.778, "c": 15.694}, "sites": [["Sr", "2c", 0.25, 0.25, 0.0967], ["Sr", "2c", 0.25, 0.25, 0.3966], ["Ti", "2c", 0.25, 0.25, 0.7372], ["O", "2c", 0.25, 0.25, 0.8484], ["O", "4f", 0.75, 0.25, 0.2948], ["F", "2a", 0.75, 0.25, 0], ["F", "2c", 0.25, 0.25, 0.5566]], "relaxed_in": "r²SCAN", "starting_structure": "a calculated one from the Materials Cloud three-dimensional crystals database, as copied in the data set Massive Atomic Diversity"}, "values": {"host_band_gap_eV": 6.15, "stable_charges": [2, 1, 0], "further_charges_may_be_stable": true, "transition_levels": [{"charges": "+2/+1", "above_valence_band_eV": 3.96, "below_conduction_band_eV": 2.19}, {"charges": "+1/0", "above_valence_band_eV": 4.69, "below_conduction_band_eV": 1.46}]}, "ground_state": {"method": "r²SCAN", "program": "our DFT code", "energy_above_hull_meV_per_atom": 75, "magnetic_order": "none"}, "notes_on_the_results": {"notes": ["Charges from +2 to 0 were calculated, in a supercell of 128 atoms whose images lie 10.7 Å apart. There, at one mean-value k-point, away from Γ, VASP relaxed seven defect structures with PBEsol, and then, with r²SCAN, the best at each charge that the defect held. A relaxation stops, often at its first step in the second functional, once it is predicted to gain under 4 meV more in the first or 8 meV in the second, and that gain is counted. One that runs out of steps may have up to 50 meV left. The size correction (after Kumagai and Oba) uses a static permittivity of 10 to 22 by axis. Of two sites it is on the one that is lowest at a charge of +2, by 0.89 eV in PBEsol. Its other charges were started only there, and on another site its levels may differ.", "VASP then ran DD-RSH-CAM on three of the defect's structures and on the perfect cell, with the atoms held. Those are the states that were stable in r²SCAN or might become so, and the hybrid hasn't tested any other charge. The valence-band top is the perfect cell's highest level, moved by r²SCAN's step from its k-point to the true top, and the gap of 6.1 eV is DD-RSH-CAM's by our DFT code. DD-RSH-CAM's share of exact exchange falls from 100% at short range to 29% at long range, which is the inverse of the crystal's electronic permittivity, and is half way between at 0.3 Å. Where a band edge is made of d levels whose shell isn't full, DD-RSH-CAM's gap can be far too wide: by 1 to 3 eV in the monoxides from MnO to NiO (Liu et al., 2020, J. Phys.: Condens. Matter 32, 015502). In our tests it is 0.7 eV too wide in TiO₂, whose shell is empty, and in LiCoO₂, whose cobalt has no moment, it is 6.5 eV where HSE06 gives 4.2. Our DFT code then ran each of VASP's DD-RSH-CAM supercells again, with its own PAW files, starting from VASP's spins, and sought no other spin. The hybrid's energies and forces, the potentials for its size corrections and the perfect cell's levels are all our DFT code's. VASP's runs give only the shapes and heights of the defect's orbitals, which decide whether a state counts, and the atoms' shares of the spin.", "As the Fermi level rises through the gap, the defect's charge goes from +2 to +1, then 0. (+2/+1) lies 3.96 eV above the valence-band top and 2.19 eV below the conduction-band bottom. (+1/0) lies 4.69 eV above the valence-band top and 1.46 eV below the conduction-band bottom. No negative state was found to be stable in the gap.", "Counting from the valence-band top, the study from r²SCAN's energies, in HSE06's gap of 4.0 eV, has (+2/+1) at 2.48 eV; (+1/0) at 3.21 eV. That puts (+2/+1) 1.48 eV and (+1/0) 0.75 eV below HSE06's conduction-band bottom.", "At a charge of +2, its 2 nearest Ti (at first 1.95 Å away) move about 0.25 Å outwards. At a charge of +1, with one unpaired electron and 69% of the atoms' spin on two Ti, its 2 nearest Ti (at first 1.95 Å away) move about 0.15 Å outwards. At a charge of 0, its 2 nearest Ti (at first 1.95 Å away) move about 0.05 Å outwards.", "No run was made at a negative charge, since the search stops where PBEsol shows no level of the defect's own for more electrons, so such a state isn't ruled out."]}, "run_times": {"this_property": ["Our DFT code, r²SCAN DFPT permittivity and Born charges with their ground state (16 atoms, 36 k-points, further k-points of its own for the field's response): 13 s on 16 vCPUs (AMD EPYC).", "Our DFT code, RPA@r²SCAN dielectric matrix at one q-point with its ground state (16 atoms, 4 k-points, 934 empty bands, 150 eV screening cutoff): 29 s on 16 vCPUs (Intel Xeon).", "Our DFT code, DD-RSH-CAM single point (16 atoms, 36 k-points): 53 s on 16 vCPUs (Intel Xeon).", "Our DFT code, DD-RSH-CAM's screened stand-in single point with band energies (16 atoms, 36 k-points, bands at 2 k-points): 83 s on 16 vCPUs (Intel Xeon).", "Our DFT code, r²SCAN single point (16 atoms, 36 k-points): 7 s on 4 vCPUs (AMD EPYC).", "Our DFT code, HSE06 single point with band energies (16 atoms, 36 k-points, bands at 2 k-points): 45 s on 16 vCPUs (AMD EPYC).", "Our DFT code, r²SCAN single point with band energies (16 atoms, 98 k-points, bands at 4 k-points): 12 s on 4 vCPUs (AMD EPYC).", "Our DFT code, r²SCAN DFPT Γ-point phonons, permittivity and Born charges with their ground state (16 atoms, 36 k-points, further k-points of its own for the field's response): 26 s on 16 vCPUs (AMD EPYC).", "pydefect, finite-size charge corrections, 8 runs: 2 to 4 s each on 4 vCPUs, summing to 24 s.", "pydefect, finite-size charge corrections, 2 runs: 4 s each on 16 vCPUs (AMD EPYC).", "Our DFT code, DD-RSH-CAM single point of a supercell, 4 runs (1 k-point): from 13 min (127 atoms) to 65 min (127 atoms, spin-polarised) on 4 vCPUs (Intel Xeon), summing to 2.2 h.", "Its runs, timed or not, include those on the perfect crystal, and the semilocal search for the defect's structures."]}}